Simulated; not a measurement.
{"formula": "NdHo3S6", "space_group": "P2_1/m", "property": "band gap", "method": {"name": "HSE06, without phonons or spin–orbit coupling", "program": "our DFT code", "known_error": "In our tests on six semiconductors with 4f electrons in the core, HSE06's gap was narrower than the measured one, mostly an edge of absorption, by 0.35 eV on average and by up to 0.6."}, "notes": ["Real 4f levels can lie within the gap, and absorb light below it.", "The remaining notes are on the crystal's structure and ground state.", "Nd and Ho are calculated as trivalent, with their 4f electrons held in the core, so those moments and levels are left out. Their PAW files are pslibrary's, regenerated with an added f projector that was set by agreement with VASP."], "structure": {"cell": {"a": 11.026, "b": 3.967, "c": 11.301, "beta": 108.79}, "sites": [["Nd", "2e", 0.0488, 0.25, 0.1946], ["Ho", "2e", 0.1614, 0.25, 0.5866], ["Ho", "2e", 0.4405, 0.25, 0.3326], ["Ho", "2e", 0.6802, 0.25, 0.0021], ["S", "2e", 0.1178, 0.25, 0.9633], ["S", "2e", 0.3949, 0.25, 0.5589], ["S", "2e", 0.4777, 0.25, 0.1118], ["S", "2e", 0.7354, 0.25, 0.7724], ["S", "2e", 0.8036, 0.25, 0.2513], ["S", "2e", 0.918, 0.25, 0.5938]], "relaxed_in": "r²SCAN", "starting_structure": "a calculated one from the Materials Project"}, "values": {"band_gap_eV": 1.8, "gap_type": "direct", "valence_top_at": "Γ", "conduction_bottom_at": "Γ", "least_direct_gap_eV": 1.8}, "ground_state": {"method": "r²SCAN", "program": "our DFT code", "energy_above_hull_meV_per_atom": 0, "band_gap_eV": 1.33, "magnetic_order_without_4f_moments": "none"}, "run_times": {"this_property": ["Our DFT code, HSE06 single point with band energies (20 atoms, 36 k-points, bands at 3 k-points): 25 min on 32 vCPUs (AMD EPYC)."]}}